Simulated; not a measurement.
{"formula": "TaW7", "space_group": "P4/mmm", "property": "pair of antisites", "of": {"defect": "Ta and W on each other's sites", "charge": 0}, "method": {"name": "r²SCAN supercell, relaxed in a fixed cell", "program": "dft", "known_error": "It wasn't checked against measurement; in our tests larger cells changed it by up to 0.52 eV, and may change it by more where the two atoms aren't neighbours or leave their sites."}, "notes": ["Two nearby atoms of unlike elements, from among Ta and W, were exchanged in a supercell of 64 atoms that repeats every 11.0 Å, and all atoms were relaxed in the fixed cell.", "An element's sites are numbered in the order in which the structure lists them.", "The values leave out spin–orbit coupling."], "values": {"energy_to_exchange_two_nearby_atoms_eV": 0.03}, "structure": {"cell": {"a": 4.498, "c": 6.374}, "sites": [["Ta", "1a", 0, 0, 0], ["W", "1b", 0, 0, 0.5], ["W", "1c", 0.5, 0.5, 0], ["W", "1d", 0.5, 0.5, 0.5], ["W", "4i", 0, 0.5, 0.2524]], "relaxed_in": "r²SCAN", "starting_structure": "a calculated one from the Open Quantum Materials Database"}, "ground_state": {"method": "r²SCAN", "program": "dft", "energy_above_hull_meV_per_atom": 2, "magnetic_order": "none"}, "notes_on_the_results": {"notes": ["The cheapest pair is Ta–W3 (4.50 Å), whose exchange takes 0.03 eV.", "The mean distance to the atoms that were nearest to each site goes from 2.77 to 2.75 Å with W on Ta's site (8 W) and from 2.75 to 2.77 Å with Ta on W3's site (8 W).", "A learned potential (PET-OMat) gave DFT its first guesses, and found no other low minimum by pushing the atoms around this pair, leaving aside any in which it goes back. Also relaxed: Ta–W2 (3.18 Å), at the same energy; Ta–W1 (3.19 Å), 0.01 eV higher; Ta–W4 (2.77 Å), 0.04 eV higher."]}, "run_times": {"this_property": ["The learned potential PET-OMat, relaxations of a supercell with an antisite pair (64 atoms, 4 defect positions): 15 s on 16 vCPUs (Intel Xeon).", "r²SCAN relaxation in a fixed cell (64 atoms, 3×3×3 k-mesh, 4 steps): 5 s on one H100 GPU.", "r²SCAN relaxation in a fixed cell, 4 runs (64 atoms, 3×3×3 k-mesh): from 51 s (5 steps) to 93 s (4 steps) on 16 vCPUs (AMD EPYC), summing to 5.0 min.", "r²SCAN single point, 9 runs (64 atoms): from 99 s (3×3×3 k-mesh, spin-polarised) to 5.0 min (192 k-points) on 16 vCPUs, summing to 25 min.", "r²SCAN single point, 4 runs: from 6 s (8 atoms, 216 k-points) to 3.7 min (64 atoms, 3×3×3 k-mesh, spin-polarised) on 4 vCPUs, summing to 6.9 min.", "r²SCAN single point (64 atoms, 3×3×3 k-mesh, spin-polarised): 6 s on one H100 GPU.", "Together these used 8.4 vCPU-hours and 10 s of an H100.", "Its runs, timed or not, include those on the perfect crystal."]}}